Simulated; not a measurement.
{"formula": "CuP10", "space_group": "P-1", "property": "point defect", "of": {"defect": "O on P's site", "site": ["P", "2i", 0.2504, 0.9054, 0.5453]}, "method": {"name": "HSE06 supercell at one k-point, with the atoms held where r²SCAN+rVV10 left them after a search in PBEsol, and corrected for its size", "program": "VASP 6.6.1, with our DFT code for the band gap and the permittivities, and pydefect 0.10.1 for the correction"}, "notes": ["Only the nearest neighbours are listed, so longer bonds may be left out.", "The remaining notes are on the crystal's structure and ground state.", "The gap in r²SCAN+rVV10 is typically 20 to 30% too narrow, by our tests."], "caution": "Some of these results are doubtful; see the notes after them.", "structure": {"cell": {"a": 7.114, "b": 11.495, "c": 11.83, "alpha": 68.08, "beta": 83.5, "gamma": 84.02}, "sites": [["Cu", "2i", 0.2294, 0.1176, 0.468], ["Cu", "2i", 0.2262, 0.823, 0.7524], ["P", "2i", 0.0542, 0.3203, 0.9201], ["P", "2i", 0.0547, 0.5482, 0.6916], ["P", "2i", 0.0619, 0.8305, 0.462], ["P", "2i", 0.0672, 0.1018, 0.2005], ["P", "2i", 0.1626, 0.8968, 0.2638], ["P", "2i", 0.1672, 0.6307, 0.5004], ["P", "2i", 0.1725, 0.1276, 0.0086], ["P", "2i", 0.1848, 0.355, 0.7338], ["P", "2i", 0.2258, 0.4393, 0.9776], ["P", "2i", 0.2491, 0.2044, 0.259], ["P", "2i", 0.2504, 0.9054, 0.5453], ["P", "2i", 0.239, 0.6117, 0.795], ["P", "2i", 0.4796, 0.4271, 0.2918], ["P", "2i", 0.4892, 0.6497, 0.0567], ["P", "2i", 0.4766, 0.9063, 0.2677], ["P", "2i", 0.4881, 0.1594, 0.5327], ["P", "2i", 0.4794, 0.6381, 0.5127], ["P", "2i", 0.4849, 0.1471, 0.0131], ["P", "2i", 0.4925, 0.8862, 0.7923], ["P", "2i", 0.5002, 0.6278, 0.2487]], "relaxed_in": "r²SCAN+rVV10", "starting_structure": "a calculated one from the Materials Project"}, "values": {"host_band_gap_eV": 1.67, "stable_charges": [1, -1], "transition_levels": [{"charges": "+1/-1", "above_valence_band_eV": 1.31, "below_conduction_band_eV": 0.36}]}, "ground_state": {"method": "r²SCAN+rVV10", "program": "our DFT code", "energy_above_hull_meV_per_atom": 0, "magnetic_order": "none"}, "notes_on_the_results": {"notes": ["Charges from +1 to −1 were calculated, in a supercell of 88 atoms whose images lie 12.9 Å apart. There, at one mean-value k-point, away from Γ, VASP relaxed 13 defect structures with PBEsol, and then, with r²SCAN+rVV10, the best at each charge that the defect held. A relaxation stops, often at its first step in the second functional, once it is predicted to gain under 4 meV more in the first or 8 meV in the second, and that gain is counted. One that runs out of steps may have up to 50 meV left. The size correction (after Kumagai and Oba) uses a static permittivity of 7.8 to 12.4 by axis. Of three sites it is on the one that is lowest at a charge of +1, by 0.36 and 1.04 eV in PBEsol. Its other charges were started only there, and on another site its levels may differ. Of the 20 sites that P has, only three were calculated.", "VASP then ran HSE06 on three of the defect's structures and on the perfect cell, with the atoms held. Those are the states that were stable in r²SCAN or might become so, and the hybrid hasn't tested any other charge. The valence-band top is the perfect cell's highest level, moved by r²SCAN's step from its k-point to the true top, and the gap of 1.7 eV is HSE06's by our DFT code.", "As the Fermi level rises through the gap, the defect's charge goes from +1 to −1. (+1/−1) lies 1.31 eV above the valence-band top and 0.36 eV below the conduction-band bottom. It takes more than one electron at once (negative U), and there the charge 0 lies 0.11 eV higher.", "Counting from the valence-band top, the study from r²SCAN+rVV10's energies, in the same gap, has (+1/0) at 1.03 eV; (0/−1) at 1.18 eV.", "At a charge of +1, it has 2 P at 1.69 Å, where P had 2 P at 2.17 Å and 2 Cu at 2.26 Å (of which 2 Cu are now 2.97 to 3.09 Å away), and lies 0.6 Å off the site. At a charge of −1, it has 1 P at 1.58 Å and 2 Cu at 2.14 Å, where P had 2 P at 2.17 Å and 2 Cu at 2.26 Å (of which 1 P is now 3.13 Å away), and lies 0.4 Å off the site.", "At a charge of 0, HSE06 leaves a force of 0.8 eV/Å, net of any in the perfect cell, on an atom of a localised state that misses being stable by 0.11 eV, so that state might gain up to some tenths of an eV by relaxing."], "on_the_method": {"known_error": "Twenty donors' levels were 0.13 eV from measured ones on average, but the eight deeper than 0.1 eV were 0.3 off and the worst 1.2."}}, "run_times": {"this_property": ["Our DFT code, r²SCAN single point, 2 runs (44 atoms): 15 s (12 k-points) and 27 s (54 k-points) on 16 vCPUs (AMD EPYC).", "Our DFT code, r²SCAN single point with band energies, 3 runs (44 atoms, 12 k-points): from 28 s (bands at 45 k-points) to 51 s (bands at 84 k-points) on 16 vCPUs (AMD EPYC), summing to 1.9 min.", "Our DFT code, HSE06 single point with band energies (44 atoms, 8 k-points, bands at 5 k-points): 7.0 min on 32 vCPUs (AMD EPYC).", "Our DFT code, r²SCAN single point with band energies (44 atoms, 24 k-points, bands at 4 k-points): 15 s on 16 vCPUs (AMD EPYC).", "Our DFT code, r²SCAN DFPT Γ-point phonons, permittivity and Born charges with their ground state (44 atoms, 36 k-points, further k-points of its own for the field's response): 10 min on 16 vCPUs (AMD EPYC).", "pydefect, finite-size charge corrections, 14 runs: 2 to 3 s each on 4 vCPUs (AMD EPYC), summing to 35 s.", "Its runs, timed or not, include those on the perfect crystal, and the semilocal search for the defect's structures."]}}